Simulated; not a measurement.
{"series": "Ions by the loss of PMe3 from Zn(PMe3)X2, in the gas", "what_changes": "the ligand X", "about": "These values are gathered from the members' own records, and the series may have further members that aren't given here. A pair of members is compared in the methods that have both. The methods disagree on it if two put it in opposite orders, each by more than any stated margin, and it's otherwise too close to tell if one is within that margin. Signs are counted likewise. A percentage is null where the mean size is within the margin. Agreement between methods doesn't show that they're right.", "quantities": [{"quantity": "the threshold at 0 K of dissociative ionisation, in eV", "methods_and_checks": ["A threshold is the least energy that an electron has to bring for the parts at rest, with no barrier or resonance calculated, and a negative one means that the step gives out energy. Single points in PySCF, in a triple-zeta basis with diffuse functions (quadruple zeta for CCSD(T)), on ωB97X-D3(BJ) structures, with a shared spin–orbit shift and, unless the value is vertical, zero-point energy. A member may never have been made. Each ion has the lowest form that any start reached. Other isomers weren't searched for, and may lie lower. The check that follows covers only the members that are marked as within it. On 16 measured thresholds of dissociative ionisation (of halomethanes, three hydrides and three carbonyls), ωB97M-V is off by a mean of 0.25 eV (2.1%), which passes the limit of 3% that was set beforehand, as do its trends."], "members": [{"member": "e⁻ + ZnMe2(PMe3) → ZnMe2⁺ + PMe3 + 2 e⁻ (X = Me)", "ωB97M-V": 9.29, "PBE0-D3(BJ)": 9.15, "r²SCAN-D4": 9.08, "B2GP-PLYP-D3(BJ)": 9.22}, {"member": "e⁻ + ZnEt2(PMe3) → ZnEt2⁺ + PMe3 + 2 e⁻ (X = Et)", "ωB97M-V": 8.53, "PBE0-D3(BJ)": 8.32, "r²SCAN-D4": 8.2, "B2GP-PLYP-D3(BJ)": 8.47}, {"member": "e⁻ + ZnCl2(PMe3) → ZnCl2⁺ + PMe3 + 2 e⁻ (X = Cl)", "ωB97M-V": 12.74, "PBE0-D3(BJ)": 12.57, "r²SCAN-D4": 12.38, "B2GP-PLYP-D3(BJ)": 12.8}], "agreement": {"margin": 0.05, "all methods": {"on_each_member's_sign": {"agree": 3, "disagree": 0}, "on_each_pair's_order": {"agree": 3, "disagree": 0}}, "PBE0-D3(BJ) against ωB97M-V": {"on_each_member's_sign": {"agree": 3, "disagree": 0}, "on_each_pair's_order": {"agree": 3, "disagree": 0}, "mean_difference": -0.173, "mean_absolute_difference_as_percent_of_the_mean_size": 1.7, "mean_absolute_difference_in_changes_between_members_as_percent_of_their_mean_size": 1.7}, "r²SCAN-D4 against ωB97M-V": {"on_each_member's_sign": {"agree": 3, "disagree": 0}, "on_each_pair's_order": {"agree": 3, "disagree": 0}, "mean_difference": -0.3, "mean_absolute_difference_as_percent_of_the_mean_size": 2.9, "mean_absolute_difference_in_changes_between_members_as_percent_of_their_mean_size": 3.6}, "B2GP-PLYP-D3(BJ) against ωB97M-V": {"on_each_member's_sign": {"agree": 3, "disagree": 0}, "on_each_pair's_order": {"agree": 3, "disagree": 0}, "mean_difference": -0.0233, "mean_absolute_difference_as_percent_of_the_mean_size": 0.6, "mean_absolute_difference_in_changes_between_members_as_percent_of_their_mean_size": 3.1}}}]}